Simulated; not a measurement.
{"formula": "TlPu2Br6", "space_group": "P-31m", "property": "effective masses", "method": {"name": "r²SCAN+rVV10 without spin–orbit coupling or phonons, as the bare bands' conductivity masses, averaged over each edge's carriers at 300 K", "program": "The DFT code and BoltzTraP2 26.3.1"}, "notes": ["A carrier's mass is the harmonic mean over directions.", "The distance to the next band is the least at one k-point, among the states within 0.1 eV of the edge.", "The masses are averaged over magnetic domains.", "The moments are held in their order, which a real crystal may have lost at 300 K. Another order, even of nearly the same energy, can halve or double a heavy mass.", "Values are capped at 50 mₑ. A heavier mass is only rough, and the interpolation's noise can make it far too light.", "In reality an actinide's 5f bands are much changed by spin–orbit coupling and by correlation, which are left out, so the figures for any edge that is made of them are only a rough guide.", "The remaining notes are on the crystal's structure and ground state.", "A partly filled 5f shell has several states in r²SCAN, and a calculation can end in one that is up to 0.1 eV per atom above the lowest, with another gap and another ranking of the magnetic orders.", "r²SCAN puts the filled 5f levels of plutonium too high and the empty ones too low, so the real gap may be much wider than r²SCAN's, as it was by 1.5 to 2 eV in our tests of three dioxides.", "r²SCAN+rVV10 can choose the wrong magnetic order, or give one to a crystal that really has none."], "caution": "Some of these results are doubtful; see the notes after them.", "values": {"electron_mass_mₑ": 48, "electron_masses_by_direction_mₑ": {"in the ab plane": 36, "along c": "over 50"}, "electron_density_of_states_mass_mₑ": 15, "effective_density_of_conduction_states_at_300_K_per_cm3": 1.5e+21, "distance_to_the_next_conduction_band_of_its_spin_eV": 0.19, "hole_mass_mₑ": "over 50", "hole_masses_by_direction_mₑ": {"in the ab plane": "over 50", "along c": "over 50"}, "hole_density_of_states_mass_mₑ": 20, "effective_density_of_valence_states_at_300_K_per_cm3": 2.2e+21, "distance_to_the_next_valence_band_of_its_spin_eV": 0.41}, "structure": {"cell": {"a": 7.577, "c": 6.811}, "sites": [["Tl", "1a", 0, 0, 0], ["Pu", "2d", "1/3", "2/3", 0.5], ["Br", "6k", 0.3679, 0, 0.2527]], "relaxed_in": "r²SCAN+rVV10", "starting_structure": "a calculated one from the Alexandria database"}, "ground_state": {"method": "r²SCAN+rVV10", "program": "dft", "energy_above_hull_meV_per_atom": 48, "magnetic_order": "antiferromagnetic", "kind_of_order_is_decided_in_this_method": false}, "notes_on_the_results": {"notes": ["Electrons: 35.8 mₑ in the ab plane and 160 along c, with a harmonic mean of 48.3. Their density-of-states mass, with all bands and valleys, is 15.2 mₑ. At the edge's own wavevector, the next band of its spin lies 0.23 eV higher. Among the states within 0.1 eV of the edge, that vertical distance falls to about 0.19 eV.", "Holes: 420 mₑ in the ab plane and 370 along c, with a harmonic mean of 400. Their density-of-states mass, with all bands and valleys, is 20.0 mₑ. At the edge's own wavevector, the next band of its spin lies 0.44 eV lower. Among the states within 0.1 eV of the edge, that vertical distance falls to about 0.41 eV.", "The gap of these bands, 0.29 eV, is well under HSE06's, 0.65, so their edges may be other states than the real ones, or have other shapes.", "The magnetic cell is twice as large as the crystal's primitive cell. That folds the bands, so the next band can be the same one, brought from another wavevector.", "The remaining notes are on the crystal's structure and ground state.", "The ground state's moments on plutonium are the spins alone, without the orbital moments that spin–orbit coupling brings. The real moments on plutonium, and their order, may be quite different, or they may vanish.", "The magnetic order is undecided, since the states that were compared may fill their orbitals differently.", "In its magnetic order, a distortion strains the crystal by up to 2.0% and shifts atoms by up to 0.06 Å, which is averaged out in the structure that is given."], "on_the_method": {"known_error": "We have no test on magnets or on bands as narrow as its electrons' and holes', whose masses depend strongly on the functional, and whose real carriers often hop as small polarons."}}, "run_times": {"this_property": ["r²SCAN+rVV10 single point with band energies, 5 runs (18 atoms, 75 k-points, spin-polarised): from 1.7 min (bands at 2 k-points) to 6.6 min (bands at 320 k-points) on 16 vCPUs (AMD EPYC), summing to 18 min.", "BoltzTraP2, band interpolation and Boltzmann transport (18 atoms, 14 bands, 41 irreducible k-points): 4 s on 4 vCPUs (AMD EPYC).", "Together these used 4.8 vCPU-hours."]}}